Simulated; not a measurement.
{"formula": "Bi2(SeO3)3", "space_group": "P2_1/c", "property": "infrared spectrum", "method": {"name": "r²SCAN, from the harmonic vibrations at Γ and the Born charges", "program": "dft", "known_error": "In our tests of r²SCAN on 200 measured infrared and Raman lines of 41 crystals, half of the frequencies were within 1.6% and nine in ten within 7%, soft ones worst, but no intensity was compared with a measurement."}, "notes": ["By symmetry, the optical modes are 42Ag + 42Bg, seen in Raman spectra alone; and 41Au + 40Bu, seen in infrared spectra alone.", "Only a few kinds of bond are examined in naming a mode's motion, so it may also stretch others.", "The lines are at their harmonic, transverse frequencies. Stability away from Γ wasn't calculated. Intensities are areas, averaged over directions and for a mole of the formula as it's written. A relative one has the largest as 100, and is null where symmetry forbids the line. Brackets give the direction of the field that is absorbed. Only the main shares of the kinetic energy are given.", "The values leave out spin–orbit coupling.", "The remaining notes are on the crystal's structure and ground state.", "With spin–orbit coupling a gap in r²SCAN is usually too narrow, so it needn't be nearer the real one than the gap without."], "caution": "The crystal's structure or ground state is in some doubt; see the notes after the results.", "values": {"infrared_active_lines": 81, "strongest_line_cm-1": 673, "its_intensity_km_per_mol": 1269, "total_intensity_km_per_mol": 10710, "highest_polar_longitudinal_frequency_cm-1": 822, "lines": [{"frequency_cm-1": 24, "symmetry": "Bg", "relative_intensity": null, "raman_active": true, "kinetic_energy": "Bi 65%, Se 21%"}, {"frequency_cm-1": 35, "symmetry": "Ag", "relative_intensity": null, "raman_active": true, "kinetic_energy": "Bi 58%, Se 26%, O 16%"}, {"frequency_cm-1": 36, "symmetry": "Bg", "relative_intensity": null, "raman_active": true, "kinetic_energy": "Bi 56%, Se 29%, O 15%"}, {"frequency_cm-1": 41, "symmetry": "Ag", "relative_intensity": null, "raman_active": true, "kinetic_energy": "Bi 70%, Se 17%"}, {"frequency_cm-1": 44, "symmetry": "Ag", "relative_intensity": null, "raman_active": true, "kinetic_energy": "Bi 62%, Se 23%"}, {"frequency_cm-1": 47, "symmetry": "Au (∥ b)", "relative_intensity": 0, "raman_active": false, "kinetic_energy": "Bi 47%, Se 35%, O 18%"}, {"frequency_cm-1": 50, "symmetry": "Bg", "relative_intensity": null, "raman_active": true, "kinetic_energy": "Bi 67%, Se 21%"}, {"frequency_cm-1": 51, "symmetry": "Bu (⊥ b)", "relative_intensity": 3, "raman_active": false, "kinetic_energy": "Bi 54%, Se 31%, O 15%"}, {"frequency_cm-1": 55, "symmetry": "Bu (⊥ b)", "relative_intensity": 0, "raman_active": false, "kinetic_energy": "Bi 63%, Se 24%"}, {"frequency_cm-1": 56, "symmetry": "Au (∥ b)", "relative_intensity": 0, "raman_active": false, "kinetic_energy": "Bi 79%"}, {"frequency_cm-1": 58, "symmetry": "Bg", "relative_intensity": null, "raman_active": true, "kinetic_energy": "Bi 50%, Se 32%, O 18%"}, {"frequency_cm-1": 61, "symmetry": "Bu (⊥ b)", "relative_intensity": 0, "raman_active": false, "kinetic_energy": "Bi 73%"}, {"frequency_cm-1": 62, "symmetry": "Au (∥ b)", "relative_intensity": 0, "raman_active": false, "kinetic_energy": "Bi 64%, Se 24%"}, {"frequency_cm-1": 64, "symmetry": "Ag", "relative_intensity": null, "raman_active": true, "kinetic_energy": "Bi 68%, Se 22%"}, {"frequency_cm-1": 65, "symmetry": "Bg", "relative_intensity": null, "raman_active": true, "kinetic_energy": "Bi 76%"}, {"frequency_cm-1": 66, "symmetry": "Au (∥ b)", "relative_intensity": 0, "raman_active": false, "kinetic_energy": "Bi 68%, Se 17%, O 16%"}, {"frequency_cm-1": 67, "symmetry": "Au (∥ b)", "relative_intensity": 0, "raman_active": false, "kinetic_energy": "Bi 44%, Se 37%, O 19%"}, {"frequency_cm-1": 68, "symmetry": "Ag", "relative_intensity": null, "raman_active": true, "kinetic_energy": "Bi 66%, Se 18%, O 16%"}, {"frequency_cm-1": 73, "symmetry": "Bu (⊥ b)", "relative_intensity": 0, "raman_active": false, "kinetic_energy": "Bi 42%, Se 33%, O 25%"}, {"frequency_cm-1": 73, "symmetry": "Bg", "relative_intensity": null, "raman_active": true, "kinetic_energy": "Bi 50%, Se 29%, O 21%"}, {"frequency_cm-1": 75, "symmetry": "Ag", "relative_intensity": null, "raman_active": true, "kinetic_energy": "Bi 44%, Se 39%, O 17%"}, {"frequency_cm-1": 84, "symmetry": "Bu (⊥ b)", "relative_intensity": 9, "raman_active": false, "kinetic_energy": "Se 38%, Bi 37%, O 26%"}, {"frequency_cm-1": 86, "symmetry": "Bg", "relative_intensity": null, "raman_active": true, "kinetic_energy": "Se 47%, Bi 27%, O 26%", "motion": "shifts SeO₃ groups"}, {"frequency_cm-1": 92, "symmetry": "Bg", "relative_intensity": null, "raman_active": true, "kinetic_energy": "O 35%, Bi 34%, Se 31%"}, {"frequency_cm-1": 95, "symmetry": "Au (∥ b)", "relative_intensity": 16, "raman_active": false, "kinetic_energy": "Se 42%, O 33%, Bi 25%", "motion": "shifts SeO₃ groups"}, {"frequency_cm-1": 98, "symmetry": "Ag", "relative_intensity": null, "raman_active": true, "kinetic_energy": "Se 40%, O 35%, Bi 25%", "motion": "shifts SeO₃ groups"}, {"frequency_cm-1": 99, "symmetry": "Bu (⊥ b)", "relative_intensity": 12, "raman_active": false, "kinetic_energy": "Se 39%, Bi 32%, O 29%", "motion": "shifts SeO₃ groups"}, {"frequency_cm-1": 101, "symmetry": "Au (∥ b)", "relative_intensity": 0, "raman_active": false, "kinetic_energy": "O 59%, Se 22%, Bi 19%"}, {"frequency_cm-1": 101, "symmetry": "Ag", "relative_intensity": null, "raman_active": true, "kinetic_energy": "Se 44%, O 35%, Bi 21%", "motion": "shifts SeO₃ groups"}, {"frequency_cm-1": 102, "symmetry": "Bg", "relative_intensity": null, "raman_active": true, "kinetic_energy": "Se 51%, O 32%, Bi 16%", "motion": "shifts SeO₃ groups"}, {"frequency_cm-1": 105, "symmetry": "Bu (⊥ b)", "relative_intensity": 9, "raman_active": false, "kinetic_energy": "Se 49%, O 37%", "motion": "shifts SeO₃ groups"}, {"frequency_cm-1": 106, "symmetry": "Ag", "relative_intensity": null, "raman_active": true, "kinetic_energy": "Se 50%, O 28%, Bi 21%", "motion": "shifts SeO₃ groups"}, {"frequency_cm-1": 106, "symmetry": "Au (∥ b)", "relative_intensity": 14, "raman_active": false, "kinetic_energy": "O 56%, Se 26%, Bi 18%"}, {"frequency_cm-1": 110, "symmetry": "Au (∥ b)", "relative_intensity": 0, "raman_active": false, "kinetic_energy": "Se 51%, O 30%, Bi 20%", "motion": "shifts SeO₃ groups"}, {"frequency_cm-1": 112, "symmetry": "Bu (⊥ b)", "relative_intensity": 5, "raman_active": false, "kinetic_energy": "Se 57%, O 32%", "motion": "shifts SeO₃ groups"}, {"frequency_cm-1": 113, "symmetry": "Bg", "relative_intensity": null, "raman_active": true, "kinetic_energy": "Se 58%, O 35%", "motion": "shifts SeO₃ groups"}, {"frequency_cm-1": 114, "symmetry": "Au (∥ b)", "relative_intensity": 6, "raman_active": false, "kinetic_energy": "Se 46%, O 29%, Bi 24%", "motion": "shifts SeO₃ groups"}, {"frequency_cm-1": 114, "symmetry": "Ag", "relative_intensity": null, "raman_active": true, "kinetic_energy": "Se 49%, O 44%", "motion": "shifts SeO₃ groups"}, {"frequency_cm-1": 119, "symmetry": "Bu (⊥ b)", "relative_intensity": 21, "raman_active": false, "kinetic_energy": "Se 36%, Bi 33%, O 31%"}, {"frequency_cm-1": 120, "symmetry": "Ag", "relative_intensity": null, "raman_active": true, "kinetic_energy": "O 51%, Se 31%, Bi 18%"}, {"frequency_cm-1": 124, "symmetry": "Bg", "relative_intensity": null, "raman_active": true, "kinetic_energy": "Se 41%, O 40%, Bi 19%", "motion": "shifts SeO₃ groups"}, {"frequency_cm-1": 124, "symmetry": "Bu (⊥ b)", "relative_intensity": 3, "raman_active": false, "kinetic_energy": "O 57%, Se 32%"}, {"frequency_cm-1": 125, "symmetry": "Au (∥ b)", "relative_intensity": 3, "raman_active": false, "kinetic_energy": "Se 47%, Bi 27%, O 26%", "motion": "shifts SeO₃ groups"}, {"frequency_cm-1": 127, "symmetry": "Ag", "relative_intensity": null, "raman_active": true, "kinetic_energy": "O 58%, Se 28%"}, {"frequency_cm-1": 131, "symmetry": "Ag", "relative_intensity": null, "raman_active": true, "kinetic_energy": "Se 40%, Bi 33%, O 28%"}, {"frequency_cm-1": 131, "symmetry": "Au (∥ b)", "relative_intensity": 1, "raman_active": false, "kinetic_energy": "Se 48%, O 37%", "motion": "shifts SeO₃ groups"}, {"frequency_cm-1": 132, "symmetry": "Bg", "relative_intensity": null, "raman_active": true, "kinetic_energy": "O 45%, Se 41%"}, {"frequency_cm-1": 134, "symmetry": "Bu (⊥ b)", "relative_intensity": 8, "raman_active": false, "kinetic_energy": "O 46%, Bi 29%, Se 25%"}, {"frequency_cm-1": 135, "symmetry": "Bg", "relative_intensity": null, "raman_active": true, "kinetic_energy": "O 40%, Se 39%, Bi 21%"}, {"frequency_cm-1": 142, "symmetry": "Bu (⊥ b)", "relative_intensity": 22, "raman_active": false, "kinetic_energy": "O 50%, Se 27%, Bi 23%"}, {"frequency_cm-1": 143, "symmetry": "Au (∥ b)", "relative_intensity": 0, "raman_active": false, "kinetic_energy": "O 53%, Se 36%"}, {"frequency_cm-1": 145, "symmetry": "Bg", "relative_intensity": null, "raman_active": true, "kinetic_energy": "O 69%, Se 24%", "motion": "turns SeO₃ groups"}, {"frequency_cm-1": 145, "symmetry": "Ag", "relative_intensity": null, "raman_active": true, "kinetic_energy": "Se 41%, O 40%, Bi 19%", "motion": "shifts SeO₃ groups"}, {"frequency_cm-1": 146, "symmetry": "Au (∥ b)", "relative_intensity": 0, "raman_active": false, "kinetic_energy": "Se 44%, Bi 29%, O 27%"}, {"frequency_cm-1": 149, "symmetry": "Bu (⊥ b)", "relative_intensity": 6, "raman_active": false, "kinetic_energy": "Se 43%, O 41%, Bi 16%"}, {"frequency_cm-1": 153, "symmetry": "Ag", "relative_intensity": null, "raman_active": true, "kinetic_energy": "Se 46%, O 32%, Bi 22%"}, {"frequency_cm-1": 153, "symmetry": "Bg", "relative_intensity": null, "raman_active": true, "kinetic_energy": "O 79%", "motion": "turns SeO₃ groups"}, {"frequency_cm-1": 160, "symmetry": "Au (∥ b)", "relative_intensity": 0, "raman_active": false, "kinetic_energy": "Se 43%, O 36%, Bi 21%", "motion": "shifts SeO₃ groups"}, {"frequency_cm-1": 162, "symmetry": "Ag", "relative_intensity": null, "raman_active": true, "kinetic_energy": "Se 46%, O 37%, Bi 17%", "motion": "shifts SeO₃ groups"}, {"frequency_cm-1": 163, "symmetry": "Bg", "relative_intensity": null, "raman_active": true, "kinetic_energy": "O 43%, Se 42%, Bi 15%"}, {"frequency_cm-1": 165, "symmetry": "Au (∥ b)", "relative_intensity": 0, "raman_active": false, "kinetic_energy": "O 65%, Se 31%", "motion": "turns SeO₃ groups"}, {"frequency_cm-1": 165, "symmetry": "Bu (⊥ b)", "relative_intensity": 10, "raman_active": false, "kinetic_energy": "Se 51%, O 40%"}, {"frequency_cm-1": 167, "symmetry": "Ag", "relative_intensity": null, "raman_active": true, "kinetic_energy": "O 79%, Se 19%", "motion": "turns SeO₃ groups"}, {"frequency_cm-1": 169, "symmetry": "Bu (⊥ b)", "relative_intensity": 7, "raman_active": false, "kinetic_energy": "O 82%", "motion": "turns SeO₃ groups"}, {"frequency_cm-1": 171, "symmetry": "Bu (⊥ b)", "relative_intensity": 10, "raman_active": false, "kinetic_energy": "O 80%", "motion": "turns SeO₃ groups"}, {"frequency_cm-1": 173, "symmetry": "Bg", "relative_intensity": null, "raman_active": true, "kinetic_energy": "O 57%, Se 28%, Bi 16%"}, {"frequency_cm-1": 180, "symmetry": "Ag", "relative_intensity": null, "raman_active": true, "kinetic_energy": "O 82%", "motion": "turns SeO₃ groups"}, {"frequency_cm-1": 180, "symmetry": "Au (∥ b)", "relative_intensity": 0, "raman_active": false, "kinetic_energy": "O 85%", "motion": "turns SeO₃ groups"}, {"frequency_cm-1": 182, "symmetry": "Ag", "relative_intensity": null, "raman_active": true, "kinetic_energy": "O 92%", "motion": "turns SeO₃ groups"}, {"frequency_cm-1": 183, "symmetry": "Bg", "relative_intensity": null, "raman_active": true, "kinetic_energy": "O 73%, Se 22%", "motion": "turns SeO₃ groups"}, {"frequency_cm-1": 191, "symmetry": "Bg", "relative_intensity": null, "raman_active": true, "kinetic_energy": "O 72%, Bi 18%", "motion": "turns SeO₃ groups"}, {"frequency_cm-1": 192, "symmetry": "Ag", "relative_intensity": null, "raman_active": true, "kinetic_energy": "O 86%", "motion": "turns SeO₃ groups"}, {"frequency_cm-1": 193, "symmetry": "Bu (⊥ b)", "relative_intensity": 0, "raman_active": false, "kinetic_energy": "O 87%", "motion": "turns SeO₃ groups"}, {"frequency_cm-1": 199, "symmetry": "Au (∥ b)", "relative_intensity": 0, "raman_active": false, "kinetic_energy": "O 90%", "motion": "turns SeO₃ groups"}, {"frequency_cm-1": 208, "symmetry": "Bu (⊥ b)", "relative_intensity": 4, "raman_active": false, "kinetic_energy": "O 88%", "motion": "turns SeO₃ groups"}, {"frequency_cm-1": 210, "symmetry": "Au (∥ b)", "relative_intensity": 5, "raman_active": false, "kinetic_energy": "O 89%", "motion": "turns SeO₃ groups"}, {"frequency_cm-1": 210, "symmetry": "Bg", "relative_intensity": null, "raman_active": true, "kinetic_energy": "O 85%", "motion": "turns SeO₃ groups"}, {"frequency_cm-1": 227, "symmetry": "Bu (⊥ b)", "relative_intensity": 15, "raman_active": false, "kinetic_energy": "O 84%", "motion": "turns SeO₃ groups"}, {"frequency_cm-1": 230, "symmetry": "Bg", "relative_intensity": null, "raman_active": true, "kinetic_energy": "O 88%", "motion": "turns SeO₃ groups"}, {"frequency_cm-1": 233, "symmetry": "Ag", "relative_intensity": null, "raman_active": true, "kinetic_energy": "O 91%", "motion": "turns SeO₃ groups"}, {"frequency_cm-1": 244, "symmetry": "Bu (⊥ b)", "relative_intensity": 5, "raman_active": false, "kinetic_energy": "O 82%, Se 15%", "motion": "turns SeO₃ groups"}, {"frequency_cm-1": 247, "symmetry": "Au (∥ b)", "relative_intensity": 0, "raman_active": false, "kinetic_energy": "O 95%", "motion": "turns SeO₃ groups"}, {"frequency_cm-1": 247, "symmetry": "Bg", "relative_intensity": null, "raman_active": true, "kinetic_energy": "O 88%", "motion": "turns SeO₃ groups"}, {"frequency_cm-1": 253, "symmetry": "Au (∥ b)", "relative_intensity": 0, "raman_active": false, "kinetic_energy": "O 85%", "motion": "turns SeO₃ groups"}, {"frequency_cm-1": 255, "symmetry": "Ag", "relative_intensity": null, "raman_active": true, "kinetic_energy": "O 83%", "motion": "turns SeO₃ groups"}, {"frequency_cm-1": 266, "symmetry": "Au (∥ b)", "relative_intensity": 0, "raman_active": false, "kinetic_energy": "O 75%, Se 17%", "motion": "turns SeO₃ groups"}, {"frequency_cm-1": 267, "symmetry": "Bu (⊥ b)", "relative_intensity": 2, "raman_active": false, "kinetic_energy": "O 71%, Se 19%", "motion": "turns SeO₃ groups"}, {"frequency_cm-1": 268, "symmetry": "Ag", "relative_intensity": null, "raman_active": true, "kinetic_energy": "O 80%", "motion": "turns SeO₃ groups"}, {"frequency_cm-1": 270, "symmetry": "Bg", "relative_intensity": null, "raman_active": true, "kinetic_energy": "O 66%, Se 24%", "motion": "turns SeO₃ groups"}, {"frequency_cm-1": 273, "symmetry": "Bu (⊥ b)", "relative_intensity": 5, "raman_active": false, "kinetic_energy": "O 93%", "motion": "turns SeO₃ groups"}, {"frequency_cm-1": 279, "symmetry": "Bg", "relative_intensity": null, "raman_active": true, "kinetic_energy": "O 90%", "motion": "turns SeO₃ groups"}, {"frequency_cm-1": 283, "symmetry": "Ag", "relative_intensity": null, "raman_active": true, "kinetic_energy": "O 90%", "motion": "turns SeO₃ groups"}, {"frequency_cm-1": 284, "symmetry": "Au (∥ b)", "relative_intensity": 5, "raman_active": false, "kinetic_energy": "O 91%", "motion": "turns SeO₃ groups"}, {"frequency_cm-1": 326, "symmetry": "Bu (⊥ b)", "relative_intensity": 11, "raman_active": false, "kinetic_energy": "O 91%", "motion": "bends SeO₃ groups"}, {"frequency_cm-1": 330, "symmetry": "Au (∥ b)", "relative_intensity": 2, "raman_active": false, "kinetic_energy": "O 90%", "motion": "bends SeO₃ groups"}, {"frequency_cm-1": 335, "symmetry": "Bg", "relative_intensity": null, "raman_active": true, "kinetic_energy": "O 86%", "motion": "bends SeO₃ groups"}, {"frequency_cm-1": 336, "symmetry": "Bu (⊥ b)", "relative_intensity": 6, "raman_active": false, "kinetic_energy": "O 89%", "motion": "bends SeO₃ groups"}, {"frequency_cm-1": 336, "symmetry": "Au (∥ b)", "relative_intensity": 15, "raman_active": false, "kinetic_energy": "O 88%", "motion": "bends SeO₃ groups"}, {"frequency_cm-1": 337, "symmetry": "Ag", "relative_intensity": null, "raman_active": true, "kinetic_energy": "O 88%", "motion": "bends SeO₃ groups"}, {"frequency_cm-1": 345, "symmetry": "Ag", "relative_intensity": null, "raman_active": true, "kinetic_energy": "O 93%", "motion": "bends SeO₃ groups"}, {"frequency_cm-1": 345, "symmetry": "Bg", "relative_intensity": null, "raman_active": true, "kinetic_energy": "O 93%", "motion": "bends SeO₃ groups"}, {"frequency_cm-1": 353, "symmetry": "Ag", "relative_intensity": null, "raman_active": true, "kinetic_energy": "O 91%", "motion": "bends SeO₃ groups"}, {"frequency_cm-1": 354, "symmetry": "Bg", "relative_intensity": null, "raman_active": true, "kinetic_energy": "O 89%", "motion": "bends SeO₃ groups"}, {"frequency_cm-1": 357, "symmetry": "Au (∥ b)", "relative_intensity": 0, "raman_active": false, "kinetic_energy": "O 93%", "motion": "bends SeO₃ groups"}, {"frequency_cm-1": 359, "symmetry": "Bu (⊥ b)", "relative_intensity": 11, "raman_active": false, "kinetic_energy": "O 89%", "motion": "bends SeO₃ groups"}, {"frequency_cm-1": 390, "symmetry": "Au (∥ b)", "relative_intensity": 25, "raman_active": false, "kinetic_energy": "O 86%", "motion": "bends SeO₃ groups"}, {"frequency_cm-1": 391, "symmetry": "Ag", "relative_intensity": null, "raman_active": true, "kinetic_energy": "O 86%", "motion": "bends SeO₃ groups"}, {"frequency_cm-1": 396, "symmetry": "Bu (⊥ b)", "relative_intensity": 10, "raman_active": false, "kinetic_energy": "O 87%", "motion": "bends SeO₃ groups"}, {"frequency_cm-1": 402, "symmetry": "Bg", "relative_intensity": null, "raman_active": true, "kinetic_energy": "O 87%", "motion": "bends SeO₃ groups"}, {"frequency_cm-1": 417, "symmetry": "Ag", "relative_intensity": null, "raman_active": true, "kinetic_energy": "O 86%", "motion": "bends SeO₃ groups"}, {"frequency_cm-1": 418, "symmetry": "Bg", "relative_intensity": null, "raman_active": true, "kinetic_energy": "O 90%", "motion": "bends SeO₃ groups"}, {"frequency_cm-1": 418, "symmetry": "Au (∥ b)", "relative_intensity": 5, "raman_active": false, "kinetic_energy": "O 86%", "motion": "bends SeO₃ groups"}, {"frequency_cm-1": 422, "symmetry": "Bu (⊥ b)", "relative_intensity": 0, "raman_active": false, "kinetic_energy": "O 93%", "motion": "bends SeO₃ groups"}, {"frequency_cm-1": 425, "symmetry": "Au (∥ b)", "relative_intensity": 2, "raman_active": false, "kinetic_energy": "O 93%", "motion": "bends SeO₃ groups"}, {"frequency_cm-1": 425, "symmetry": "Ag", "relative_intensity": null, "raman_active": true, "kinetic_energy": "O 90%", "motion": "bends SeO₃ groups"}, {"frequency_cm-1": 426, "symmetry": "Bg", "relative_intensity": null, "raman_active": true, "kinetic_energy": "O 83%, Se 16%", "motion": "bends SeO₃ groups"}, {"frequency_cm-1": 427, "symmetry": "Bu (⊥ b)", "relative_intensity": 0, "raman_active": false, "kinetic_energy": "O 82%, Se 17%", "motion": "bends SeO₃ groups"}, {"frequency_cm-1": 437, "symmetry": "Bu (⊥ b)", "relative_intensity": 16, "raman_active": false, "kinetic_energy": "O 77%, Se 22%", "motion": "bends SeO₃ groups"}, {"frequency_cm-1": 438, "symmetry": "Bg", "relative_intensity": null, "raman_active": true, "kinetic_energy": "O 77%, Se 22%", "motion": "bends SeO₃ groups"}, {"frequency_cm-1": 444, "symmetry": "Au (∥ b)", "relative_intensity": 21, "raman_active": false, "kinetic_energy": "O 80%, Se 20%", "motion": "bends SeO₃ groups"}, {"frequency_cm-1": 446, "symmetry": "Ag", "relative_intensity": null, "raman_active": true, "kinetic_energy": "O 80%, Se 20%", "motion": "bends SeO₃ groups"}, {"frequency_cm-1": 457, "symmetry": "Au (∥ b)", "relative_intensity": 0, "raman_active": false, "kinetic_energy": "O 81%, Se 18%", "motion": "bends SeO₃ groups"}, {"frequency_cm-1": 459, "symmetry": "Ag", "relative_intensity": null, "raman_active": true, "kinetic_energy": "O 82%, Se 18%", "motion": "bends SeO₃ groups"}, {"frequency_cm-1": 473, "symmetry": "Bu (⊥ b)", "relative_intensity": 33, "raman_active": false, "kinetic_energy": "O 84%, Se 16%", "motion": "bends SeO₃ groups"}, {"frequency_cm-1": 483, "symmetry": "Bu (⊥ b)", "relative_intensity": 34, "raman_active": false, "kinetic_energy": "O 83%, Se 16%", "motion": "bends SeO₃ groups"}, {"frequency_cm-1": 485, "symmetry": "Au (∥ b)", "relative_intensity": 11, "raman_active": false, "kinetic_energy": "O 84%, Se 16%", "motion": "bends SeO₃ groups"}, {"frequency_cm-1": 486, "symmetry": "Ag", "relative_intensity": null, "raman_active": true, "kinetic_energy": "O 85%", "motion": "bends SeO₃ groups"}, {"frequency_cm-1": 491, "symmetry": "Bg", "relative_intensity": null, "raman_active": true, "kinetic_energy": "O 87%", "motion": "bends SeO₃ groups"}, {"frequency_cm-1": 505, "symmetry": "Bg", "relative_intensity": null, "raman_active": true, "kinetic_energy": "O 86%", "motion": "bends SeO₃ groups"}, {"frequency_cm-1": 641, "symmetry": "Bu (⊥ b)", "relative_intensity": 43, "raman_active": false, "kinetic_energy": "O 87%", "motion": "stretches Se–O antisymmetrically"}, {"frequency_cm-1": 654, "symmetry": "Au (∥ b)", "relative_intensity": 26, "raman_active": false, "kinetic_energy": "O 85%", "motion": "stretches Se–O antisymmetrically"}, {"frequency_cm-1": 654, "symmetry": "Ag", "relative_intensity": null, "raman_active": true, "kinetic_energy": "O 85%, Se 15%", "motion": "stretches Se–O antisymmetrically"}, {"frequency_cm-1": 655, "symmetry": "Bg", "relative_intensity": null, "raman_active": true, "kinetic_energy": "O 85%", "motion": "stretches Se–O antisymmetrically"}, {"frequency_cm-1": 673, "symmetry": "Ag", "relative_intensity": null, "raman_active": true, "kinetic_energy": "O 83%, Se 17%", "motion": "stretches Se–O antisymmetrically"}, {"frequency_cm-1": 673, "symmetry": "Bu (⊥ b)", "relative_intensity": 100, "raman_active": false, "kinetic_energy": "O 82%, Se 18%", "motion": "stretches Se–O antisymmetrically"}, {"frequency_cm-1": 675, "symmetry": "Bg", "relative_intensity": null, "raman_active": true, "kinetic_energy": "O 83%, Se 17%", "motion": "stretches Se–O antisymmetrically"}, {"frequency_cm-1": 676, "symmetry": "Au (∥ b)", "relative_intensity": 74, "raman_active": false, "kinetic_energy": "O 82%, Se 18%", "motion": "stretches Se–O antisymmetrically"}, {"frequency_cm-1": 677, "symmetry": "Bu (⊥ b)", "relative_intensity": 31, "raman_active": false, "kinetic_energy": "O 82%, Se 18%", "motion": "stretches Se–O antisymmetrically"}, {"frequency_cm-1": 681, "symmetry": "Bg", "relative_intensity": null, "raman_active": true, "kinetic_energy": "O 82%, Se 17%", "motion": "stretches Se–O antisymmetrically"}, {"frequency_cm-1": 687, "symmetry": "Ag", "relative_intensity": null, "raman_active": true, "kinetic_energy": "O 82%, Se 18%", "motion": "stretches Se–O antisymmetrically"}, {"frequency_cm-1": 691, "symmetry": "Au (∥ b)", "relative_intensity": 0, "raman_active": false, "kinetic_energy": "O 82%, Se 18%", "motion": "stretches Se–O antisymmetrically"}, {"frequency_cm-1": 697, "symmetry": "Bg", "relative_intensity": null, "raman_active": true, "kinetic_energy": "O 82%, Se 18%", "motion": "stretches Se–O antisymmetrically"}, {"frequency_cm-1": 702, "symmetry": "Ag", "relative_intensity": null, "raman_active": true, "kinetic_energy": "O 81%, Se 19%", "motion": "stretches Se–O antisymmetrically"}, {"frequency_cm-1": 704, "symmetry": "Bu (⊥ b)", "relative_intensity": 45, "raman_active": false, "kinetic_energy": "O 82%, Se 18%", "motion": "stretches Se–O antisymmetrically"}, {"frequency_cm-1": 717, "symmetry": "Au (∥ b)", "relative_intensity": 53, "raman_active": false, "kinetic_energy": "O 84%, Se 16%", "motion": "stretches Se–O antisymmetrically"}, {"frequency_cm-1": 721, "symmetry": "Ag", "relative_intensity": null, "raman_active": true, "kinetic_energy": "O 84%, Se 16%", "motion": "stretches Se–O antisymmetrically"}, {"frequency_cm-1": 727, "symmetry": "Bg", "relative_intensity": null, "raman_active": true, "kinetic_energy": "O 84%, Se 16%", "motion": "stretches Se–O antisymmetrically"}, {"frequency_cm-1": 730, "symmetry": "Bu (⊥ b)", "relative_intensity": 14, "raman_active": false, "kinetic_energy": "O 84%, Se 16%", "motion": "stretches Se–O antisymmetrically"}, {"frequency_cm-1": 733, "symmetry": "Au (∥ b)", "relative_intensity": 0, "raman_active": false, "kinetic_energy": "O 83%, Se 17%", "motion": "stretches Se–O antisymmetrically"}, {"frequency_cm-1": 746, "symmetry": "Ag", "relative_intensity": null, "raman_active": true, "kinetic_energy": "O 83%, Se 17%", "motion": "stretches Se–O antisymmetrically"}, {"frequency_cm-1": 750, "symmetry": "Au (∥ b)", "relative_intensity": 5, "raman_active": false, "kinetic_energy": "O 82%, Se 18%", "motion": "stretches Se–O antisymmetrically"}, {"frequency_cm-1": 765, "symmetry": "Bu (⊥ b)", "relative_intensity": 10, "raman_active": false, "kinetic_energy": "O 84%, Se 15%", "motion": "stretches Se–O antisymmetrically"}, {"frequency_cm-1": 770, "symmetry": "Bg", "relative_intensity": null, "raman_active": true, "kinetic_energy": "O 83%, Se 17%", "motion": "stretches Se–O antisymmetrically"}, {"frequency_cm-1": 784, "symmetry": "Au (∥ b)", "relative_intensity": 3, "raman_active": false, "kinetic_energy": "O 90%", "motion": "stretches Se–O symmetrically"}, {"frequency_cm-1": 786, "symmetry": "Bu (⊥ b)", "relative_intensity": 9, "raman_active": false, "kinetic_energy": "O 90%", "motion": "stretches Se–O symmetrically"}, {"frequency_cm-1": 787, "symmetry": "Bg", "relative_intensity": null, "raman_active": true, "kinetic_energy": "O 89%", "motion": "stretches Se–O symmetrically"}, {"frequency_cm-1": 789, "symmetry": "Ag", "relative_intensity": null, "raman_active": true, "kinetic_energy": "O 89%", "motion": "stretches Se–O symmetrically"}, {"frequency_cm-1": 800, "symmetry": "Bu (⊥ b)", "relative_intensity": 5, "raman_active": false, "kinetic_energy": "O 90%", "motion": "stretches Se–O symmetrically"}, {"frequency_cm-1": 802, "symmetry": "Bg", "relative_intensity": null, "raman_active": true, "kinetic_energy": "O 90%", "motion": "stretches Se–O symmetrically"}, {"frequency_cm-1": 802, "symmetry": "Ag", "relative_intensity": null, "raman_active": true, "kinetic_energy": "O 90%", "motion": "stretches Se–O symmetrically"}, {"frequency_cm-1": 804, "symmetry": "Au (∥ b)", "relative_intensity": 0, "raman_active": false, "kinetic_energy": "O 89%", "motion": "stretches Se–O symmetrically"}, {"frequency_cm-1": 804, "symmetry": "Bu (⊥ b)", "relative_intensity": 6, "raman_active": false, "kinetic_energy": "O 88%", "motion": "stretches Se–O"}, {"frequency_cm-1": 815, "symmetry": "Au (∥ b)", "relative_intensity": 4, "raman_active": false, "kinetic_energy": "O 89%", "motion": "stretches Se–O symmetrically"}, {"frequency_cm-1": 821, "symmetry": "Ag", "relative_intensity": null, "raman_active": true, "kinetic_energy": "O 89%", "motion": "stretches Se–O symmetrically"}, {"frequency_cm-1": 821, "symmetry": "Bg", "relative_intensity": null, "raman_active": true, "kinetic_energy": "O 89%", "motion": "stretches Se–O symmetrically"}]}, "structure": {"cell": {"a": 13.543, "b": 4.735, "c": 15.402, "beta": 117.67}, "sites": [["Bi", "4e", 0.1534, 0.1377, 0.3439], ["Bi", "4e", 0.3313, 0.1332, 0.6887], ["Se", "4e", 0.0682, 0.7165, 0.1234], ["Se", "4e", 0.3293, 0.6224, 0.5185], ["Se", "4e", 0.4286, 0.5934, 0.8673], ["O", "4e", 0.0452, 0.6505, 0.7181], ["O", "4e", 0.057, 0.0506, 0.4326], ["O", "4e", 0.1567, 0.0551, 0.6827], ["O", "4e", 0.2131, 0.7039, 0.4109], ["O", "4e", 0.288, 0.6789, 0.6061], ["O", "4e", 0.2976, 0.0359, 0.293], ["O", "4e", 0.3179, 0.2377, 0.0102], ["O", "4e", 0.4127, 0.5573, 0.3395], ["O", "4e", 0.4892, 0.0337, 0.3003]], "relaxed_in": "r²SCAN", "starting_structure": "a measured one from the Crystallography Open Database"}, "ground_state": {"method": "r²SCAN", "program": "dft", "energy_above_hull_meV_per_atom": 0, "magnetic_order": "none"}, "notes_on_the_results": {"notes": ["The Born charges, as means over directions and each element's atoms, are 4.88 for Bi, 2.85 for Se and −2.03 for O. A line's dipole needn't follow from the mean Born charges, since their principal values run from 1.53 to 3.96 for Se and from −3.76 to −0.63 for O.", "The remaining notes are on the crystal's structure and ground state.", "The ground state's band edges weren't searched for again with spin–orbit coupling, so its gap with that may be too wide.", "Without spin–orbit coupling, a wide gap in r²SCAN of an oxide of Bi is typically within about 10% of the measured edge of absorption."]}, "run_times": {"this_property": ["r²SCAN DFPT Γ-point phonons, permittivity and Born charges with their ground state (56 atoms, 15 k-points, further k-points of its own for the field's response): 7.0 min on 16 vCPUs (AMD EPYC)."]}}